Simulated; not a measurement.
{"formula": "RhSnS4", "space_group": "C2/m", "property": "plasma frequency and Fermi velocity", "method": {"name": "r²SCAN+rVV10", "program": "The DFT code and BoltzTraP2 26.3.1", "known_error": "In our tests on 28 metals, its plasma frequencies missed the measured ones by 13% in the median and were mostly too high, most of all in the magnets Fe and FeSn, at 1.7 and 2.6 times the measured."}, "notes": ["BoltzTraP2 interpolated the bands from 1334 irreducible k-points. The sums over the Fermi surface are at 300 K, without spin–orbit coupling. The plasma frequency is Drude's, unscreened. All electrons are taken to have one mean free path λ, which isn't calculated. Correlations that make electrons heavier are left out."], "structure": {"cell": {"a": 10.99, "b": 3.549, "c": 6.312, "beta": 103.25}, "sites": [["Rh", "2a", 0, 0, 0], ["Sn", "2d", 0, 0.5, 0.5], ["S", "4i", 0.1284, 0, 0.3554], ["S", "4i", 0.3804, 0, 0.1]], "relaxed_in": "r²SCAN+rVV10", "starting_structure": "a calculated one from the Alexandria database"}, "values": {"plasma_frequency_eV": 2.08, "rms_fermi_velocity_1e5_m_per_s": 2.24, "resistivity_times_mean_free_path_1e-16_ohm_m2": 28.3, "lowest_plasma_frequency_eV": 1.4, "highest_plasma_frequency_eV": 2.93, "resistivity_times_mean_free_path_along_best_axis_1e-16_ohm_m2": 15.4, "resistivity_times_mean_free_path_along_worst_axis_1e-16_ohm_m2": 56.3}, "ground_state": {"method": "r²SCAN+rVV10", "program": "dft", "energy_above_hull_meV_per_atom": 104, "magnetic_order": "none"}, "notes_on_the_results": {"notes": ["The plasma frequency is 2.93 eV along b, 1.56 at 8° from c and 1.40 at 8° from the normal to the bc plane, with a root mean square of 2.08. On their own k-mesh, these sums have 0.66 states per eV and atom at the Fermi level.", "The resistivity times λ is 15.4 × 10⁻¹⁶ Ω m² along b, 43.0 at 5° from c and 56.3 at 5° from the normal to the bc plane, with a harmonic mean of 28.3."]}, "run_times": {"this_property": ["r²SCAN+rVV10 single point with band energies, 5 runs (6 atoms, 432 k-points): from 5 s (bands at 320 k-points) to 13 s (bands at 1,334 k-points) on 16 vCPUs, summing to 41 s.", "BoltzTraP2, band interpolation and Boltzmann transport, 3 runs (6 atoms, 4 bands): from 3 s (180 irreducible k-points) to 8 s (1,334 irreducible k-points) on 4 vCPUs (AMD EPYC), summing to 14 s.", "Together these used 12 vCPU-minutes."]}}